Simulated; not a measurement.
{"title": "an adsorbed RuCl₃ taking Cl from the terrace, and leaving as RuCl₄, on RuAl(110) with 1 Cl on the cell's terrace", "sort": "a metal adatom's uptake of a ligand, and its desorption", "process": "chemical etching, by neutral molecules or atoms in a vacuum, with no ions, light or solvent", "equation": "*RuCl₃ + *Cl → RuCl₄(g)", "notation": "A star marks an atom or group that is bound to the metal, and (g) one molecule in the gas. The adatom is written with every ligand that touches it, whether or not that also touches the terrace.", "surface": "RuAl(110), with one Ru adatom as *RuCl₃, and 1 further Cl on the terrace in each cell (1.0 per nm²). A learned potential relaxed 240 arrangements, and DFT 3 of the lowest that have just those ligands on the adatom, a further Cl near it and a whole terrace. The lowest that kept those ligands and the terrace in DFT began the search for paths. But the energies count from a form that r²SCAN+rVV10 puts about 0.21 eV lower. It came from a later check, which compared the minima that DFT had already met with any new ones that a learned potential proposed and DFT relaxed, with the further Cl at any distance. Another may be lower still.", "series": [{"series": "A metal's adatom takes a ligand from the terrace and desorbs (the element that it takes: Cl; the atoms of that element that it already has: 3; its other ligands, which are O atoms: 0; the atoms of that element on the cell's terrace: 1)", "what_changes": "the metal and its face", "here": "Ru on RuAl(110)"}, {"series": "A metal's adatom takes a ligand from the terrace and desorbs (the metal and its face: Ru on RuAl(110); the atoms of that element that it already has: 3; its other ligands, which are O atoms: 0; the atoms of that element on the cell's terrace: 1)", "what_changes": "the element that it takes", "here": "Cl"}, {"series": "A metal's adatom takes a ligand from the terrace and desorbs (the metal and its face: Ru on RuAl(110); the element that it takes: Cl; its other ligands, which are O atoms: 0; the atoms of that element on the cell's terrace: 1)", "what_changes": "the atoms of that element that it already has", "here": 3}, {"series": "A metal's adatom takes a ligand from the terrace and desorbs (the metal and its face: Ru on RuAl(110); the element that it takes: Cl; the atoms of that element that it already has: 3; its other ligands, which are O atoms: 0)", "what_changes": "the atoms of that element on the cell's terrace", "here": 1}], "method": {"slab": "The slab was cut from the bulk crystal, with 4 atomic layers. The lowest 2 are held at the bulk's places. For this record DFT relaxed all but the 32 held atoms of the slab's 69 (Al₃₂Ru₃₃Cl₄), in a periodic cell of 11.91 by 10.31 Å at 125° (1.00 nm²) that is 22.5 Å high.", "dft": "Plane-wave PAW DFT, with a cutoff of 510 eV (around which the plane waves fade out), a 3×3 mesh of k-points centred on Γ, Gaussian smearing of 0.2 eV and a dipole correction. Each gas is one molecule in a box, at the same cutoff. Structures were converged on r²SCAN+rVV10's own forces, to 0.03 eV/Å unless a doubt says otherwise, by our optimiser, in which a learned potential only chooses the next point. Each energy is then a single point with a search for lower electronic states, magnetic ones included. The values in rev-vdW-DF2 and RPBE are such single points on r²SCAN+rVV10's structures, and not those methods' own minima or saddles. RPBE has no dispersion term, so can put a state that dispersion binds, as it does a large adsorbed molecule, far too high.", "search": "Paths were searched with the potential PET-MAD (PET-MAD-S 1.6, learned from r²SCAN without spin), with D3(BJ) added. From 2 choices of reacting atoms it relaxed 283 poses with the bonds half made, tried to climb from 3 of them to saddles, and drove the bonds from 30 other starts, and found 26 paths, repeats included. The choices were of these sorts: with Cl pulled along the terrace; with Cl pulled off the terrace. 2 of the lowest paths were then tried in DFT. A path, or another reaction altogether, may exist. Beside those counts, a second search from 21 new starts, with another learned potential, offered DFT no further path.", "zero_point_terms": "They are harmonic, from the vibrations of 9 atoms at and around the reacting bonds, with all the others held.", "warnings": "The optimiser's points go through the program's interface for dynamics, which can warn of a trajectory's energy whenever the search jumps to an unrelated structure. A real change of electronic state at a given structure shows against its single point, and is then listed as a doubt."}, "known_errors": ["This sort of step hasn't been checked against measurements. In a related check of 14 measured bonds of H, O, Cl and I atoms to metals, r²SCAN+rVV10 overbound by a mean 12% (28% in the four with a halogen), where RPBE erred by 5%.", "In 25 such steps whose site and path were searched again, from other seeds and harder, the barrier moved by a mean 0.09 eV (16%). It fell by 0.1 to 0.2 eV in four, and rose by 0.1 to 0.5 eV in six. ", "Energies are electronic ones, extrapolated to no smearing, with no zero-point, thermal or entropy terms and no spin–orbit coupling. They hold for this slab and coverage, and the slab's size wasn't varied for this case.", "The adatom stands for one that a step edge, an ion or earlier etching has supplied, and the cost of making it isn't included. Real metals often etch through a thicker reacted layer, or as dimers and trimers, which weren't calculated."], "doubts": ["The leaving molecule has an open shell, for which semilocal DFT without spin–orbit coupling is less sure. That bears only on the energies to the gas.", "Some of these results are doubtful; see the notes after them."], "reacting_bonds": {"mechanism_searched": "The adatom binds one more Cl, which may also stay bound to the terrace. The path ends at the adsorbed RuCl₄, if that has a minimum, and the desorption is then given only as an energy.", "bonds_to_form": ["Ru65–Cl69"], "bonds_free_to_break_or_stay": ["Al62–Cl69", "Ru56–Cl69", "Ru54–Cl69"]}, "outcome": "No path for this step was found, so the barrier is unknown. The search ended thus: “It reacted in another way first.” The product is the lowest that a separate search with the potential found, relaxed by DFT.", "values": [{"quantity": "barrier", "definition": "No path was found.", "eV": null}, {"quantity": "reaction energy", "definition": "The energy of the products apart less that of the surface before the step. It's negative where the step releases energy.", "eV": {"r²SCAN+rVV10": 6.14, "rev-vdW-DF2": 5.69, "RPBE": 3.7}, "agreement": "The slab's 2 methods with dispersion agree on the sign, and span 0.45 eV, or 7% of r²SCAN+rVV10's value. RPBE, without dispersion, has the same sign as r²SCAN+rVV10.", "zero_point_term_to_add_eV": {"r²SCAN+rVV10": -0.02}}, {"quantity": "reaction energy to the lowest adsorbed product found", "definition": "The energy of the lowest adsorbed product of a separate search, to which no path was calculated, less that of the surface before the step. In it the adatom is on 1 terrace atom, and has Cl at 2.36 Å (on 1 terrace atom), Cl at 2.36 Å (on 1 terrace atom), Cl at 2.36 Å (on 1 terrace atom) and Cl at 2.36 Å (on 1 terrace atom).", "eV": {"r²SCAN+rVV10": -0.18, "RPBE": -0.5}}, {"quantity": "desorption energy from the lowest adsorbed product found", "definition": "The energy of the products apart less that of this adsorbed product. No barrier to it was searched for.", "eV": {"r²SCAN+rVV10": 6.32, "rev-vdW-DF2": 6.17, "RPBE": 4.2}, "agreement": "The slab's 2 methods with dispersion agree on the sign, and span 0.15 eV, or 2% of r²SCAN+rVV10's value. RPBE, without dispersion, has the same sign as r²SCAN+rVV10."}], "notes": ["In rev-vdW-DF2 the atoms' moments differ much from r²SCAN+rVV10's in the surface before the step and the surface after the step.", "In RPBE the atoms' moments differ much from r²SCAN+rVV10's in the surface before the step and the surface after the step."], "states": {"about": "All of these are r²SCAN+rVV10's, unless a key names another method. An atom's number is its place in the cell, and a bonded neighbour is any atom within about 1.3 times the sum of the covalent radii, which at a saddle can be a mere contact. Energies count from the surface before the step, with any arriving gas far away. Atoms' moments are Hirshfeld's. Where a molecule has no bound empty level, its LUMO is a state of its box. A d band's centre is taken from 10 eV below the Fermi level to 5 eV above. The dipole is the whole cell's, and is positive where its positive end is on top.", "in_order": [{"state": "the surface before the step", "is": "a minimum", "energy_eV": 0.0, "lengths_Å": {"Ru65–Cl69": 5.27, "Al62–Cl69": 3.82, "Ru56–Cl69": 4.2, "Ru54–Cl69": 5.52}, "bonded_neighbours_Å": {"Ru54": "Al57 2.53, Al46 2.55, Al59 2.56, Al62 2.57, Al60 2.58, Al44 2.58, Ru39 2.95, Ru38 2.95, Ru56 2.97, Ru52 3.07", "Ru56": "Cl68 2.43, Al62 2.57, Al64 2.57, Al59 2.58, Al48 2.59, Al61 2.61, Al46 2.65, Ru54 2.97, Ru50 2.97, Ru33 3.03, Ru40 3.03", "Al62": "Ru33 2.53, Ru39 2.55, Ru56 2.57, Ru54 2.57, Ru55 2.58, Ru49 2.63, Al47 2.92, Al46 2.94, Al64 2.97, Al60 3.02", "Ru65": "Cl66 2.34, Cl67 2.61, Cl68 2.66, Al63 2.48, Al61 2.49, Ru50 2.71, Ru55 2.72", "Cl69": "Al64 2.41, Ru49 2.49, Ru51 2.50"}, "bader_charges_e": {"Ru54": -1.85, "Ru56": -1.63, "Al62": 1.81, "Ru65": -0.23, "Cl69": -0.65}, "moments_muB": {"cell": 0.35, "Ru54": 0.34, "Ru56": 0.21, "Al62": 0.0, "Ru65": -1.62, "Cl69": -0.04}, "work_function_eV": 4.96, "d_band_centres_from_the_fermi_level_eV": {"Ru54": -1.24, "Ru56": -1.35, "Ru65": -1.37}, "cell's_moment_by_method_muB": {"r²SCAN+rVV10": 0.3, "rev-vdW-DF2": 1.4, "RPBE": 1.6}, "dipole_e_Å": -0.07}, {"state": "the surface after the step", "is": "a minimum", "bonded_neighbours_Å": {"Ru54": "Al46 2.58, Al44 2.58, Al57 2.58, Al60 2.58, Al62 2.58, Al59 2.58, Ru38 2.97, Ru39 2.97, Ru56 2.98, Ru52 2.98", "Ru56": "Al46 2.58, Al48 2.58, Al64 2.58, Al62 2.58, Al61 2.58, Al59 2.58, Ru40 2.97, Ru33 2.97, Ru54 2.98, Ru50 2.98", "Al62": "Ru39 2.56, Ru33 2.56, Ru56 2.58, Ru54 2.58, Ru55 2.58, Ru49 2.58, Al46 2.97, Al47 2.97, Al64 2.98, Al60 2.98"}, "bader_charges_e": {"Ru54": -1.83, "Ru56": -1.83, "Al62": 1.72}, "moments_muB": {"cell": 0.0, "Ru54": -0.3, "Ru56": -0.3, "Al62": 0.01}, "work_function_eV": 4.83, "cell's_moment_by_method_muB": {"r²SCAN+rVV10": 0.0, "rev-vdW-DF2": 0.0, "RPBE": 0.0}, "dipole_e_Å": 0.0}, {"state": "the leaving gas", "is": "a molecule of RuCl₄", "lengths_Å": {"Ru65–Cl69": 2.23}, "bonded_neighbours_Å": {"Ru65": "Cl66 2.23, Cl69 2.23, Cl68 2.23, Cl67 2.23", "Cl69": "Ru65 2.23"}, "bader_charges_e": {"Ru65": 1.43, "Cl69": -0.36}, "moments_muB": {"molecule": 4.0, "Ru65": 2.68, "Cl66": 0.33, "Cl67": 0.33, "Cl68": 0.33}, "homo_lumo_gap_eV": {"r²SCAN+rVV10": 1.31}}]}, "structures": {"about": "Positions in Å of the reacting groups and the atoms that hold them, with the vacuum along +z. The minima and saddles are r²SCAN+rVV10's. The slab is periodic in its plane, so two bonded atoms may be printed a cell apart.", "the surface before the step": "Ru49 3.04 4.23 12.34; Ru50 0.01 8.42 12.57; Ru51 0.00 12.71 12.35; Ru52 2.92 8.44 12.36; Ru54 0.03 -0.01 12.27; Ru55 -0.02 4.15 12.44; Ru56 -2.96 8.42 12.36; Al61 -1.50 6.26 12.21; Al62 1.52 2.09 12.25; Al63 1.51 6.25 12.19; Al64 -1.47 10.51 12.22; Ru65 0.03 6.25 14.18; Cl66 0.07 4.01 14.87; Cl67 1.63 8.29 14.45; Cl68 -1.65 8.30 14.42; Cl69 -1.46 11.88 14.20", "the surface after the step": "Ru49 -2.98 -4.21 12.29; Ru50 5.95 0.00 12.29; Ru51 0.00 -4.21 12.29; Ru52 -2.98 0.00 12.29; Ru54 0.00 0.00 12.29; Ru55 0.00 4.21 12.29; Ru56 2.98 0.00 12.29; Al61 4.47 -2.10 12.28; Al62 1.49 2.10 12.28; Al63 -4.47 -2.10 12.28; Al64 4.46 2.10 12.28"}, "notes_on_the_results": {"doubts": ["In r²SCAN+rVV10 this slab is slightly lower with weak magnetic moments, which may be an artefact of the functional.", "As the surface before the step was relaxed, Ru50–Cl67 formed, so it may differ from its description.", "The program warned of the electronic state or energy of the lowest adsorbed product (changed order).", "The program warned of the electronic state or energy of the surface before the step (changed spin).", "The relaxation of the leaving gas ran out of steps, with a largest force of 0.04 eV/Å."]}, "run_times": ["search for an adatom's site with the learned potential PET-MAD and D3(BJ), 2 runs (69 atoms): 545 to 553 s each on 16 vCPUs (AMD EPYC).", "r²SCAN+rVV10 relaxation, with the learned potential PET-MAD choosing the steps, 11 runs (64 to 69 atoms): 109 to 4,959 s each on 16 vCPUs (AMD EPYC 9755, Intel Xeon, Intel Xeon 6975P-C, Intel Xeon Platinum 8488C).", "r²SCAN+rVV10 single point, with a search for lower electronic states, 11 runs (64 to 69 atoms): 1,117 to 2,521 s each on 16 vCPUs (AMD EPYC 9755, Intel Xeon).", "r²SCAN+rVV10 relaxations of a molecule in the DFT code, from several shapes and spins (5 atoms): 979 s on 8 vCPUs (AMD EPYC).", "search for the step's paths with the learned potential PET-MAD and D3(BJ), 2 runs (69 atoms): 1,654 to 2,068 s each on 16 vCPUs (AMD EPYC, Intel Xeon).", "starts for a second search with the learned potential PET-MAD and D3(BJ), 2 runs (69 atoms): 160 to 345 s each on 8 vCPUs (AMD EPYC, Intel Xeon).", "searches for saddles and their ends with a learned potential, and not DFT, 2 runs (69 atoms): 38 to 54 s each on one shared H100.", "r²SCAN+rVV10 search for saddles and their ends in the DFT code, with the learned potential PET-MAD choosing the steps, 2 runs (69 atoms): 2,760 to 11,982 s each on 16 vCPUs (AMD EPYC, Intel Xeon).", "search for the lowest product with the learned potential PET-MAD and D3(BJ) (69 atoms): 91 s on 16 vCPUs (AMD EPYC).", "r²SCAN+rVV10 relaxation of a molecule in the DFT code, with the learned potential PET-MAD choosing the steps, 3 runs (5 atoms): 193 to 250 s each on 8 vCPUs (AMD EPYC, Intel Xeon).", "r²SCAN+rVV10 single point of a molecule in the DFT code, with a search for lower electronic states, 2 runs (5 atoms): 45 to 171 s each on 8 vCPUs (AMD EPYC, AMD EPYC 9755).", "rev-vdW-DF2 single point of a molecule in the DFT code, with a search for lower electronic states (5 atoms): 43 s on 8 vCPUs (AMD EPYC).", "RPBE single point of a molecule in the DFT code, with a search for lower electronic states (5 atoms): 22 s on 8 vCPUs (AMD EPYC).", "rev-vdW-DF2 single point, with a search for lower electronic states, 3 runs (64 to 69 atoms): 257 to 427 s each on 16 vCPUs (AMD EPYC 9755, Intel Xeon).", "RPBE single point, with a search for lower electronic states, 3 runs (64 to 69 atoms): 260 to 312 s each on 16 vCPUs (AMD EPYC 9755, Intel Xeon).", "r²SCAN+rVV10 force constants by finite differences in the DFT code, 2 runs (64 to 69 atoms): 872 to 3,308 s each on 16 vCPUs (AMD EPYC, AMD EPYC 9755).", "r²SCAN+rVV10 force constants by finite differences in the DFT code (5 atoms): 227 s on 8 vCPUs (AMD EPYC)."]}